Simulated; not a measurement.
{"formula": "MnO", "space_group": "Fm-3m", "property": "relaxed structure and ground state", "method": {"name": "r²SCANh", "program": "dft", "in_general": "The crystal is relaxed with density functional theory in a plane-wave PAW code, using r²SCANh, a hybrid of r²SCAN with a tenth of exact exchange, with spin. DFT starts from a learned potential's guess (PET-MAD or PET-OMat) where that lies near the starting structure, and from the starting structure too where the guess goes far. A few collinear magnetic orders are tried wherever a moment survives, and the relaxation keeps the starting symmetry unless such an order lowers it. All this is at 0 K, for perfectly ordered crystals, without zero-point energy, spin–orbit coupling, a Hubbard U or long-range dispersion forces. Here r²SCAN relaxes each crystal first and searches its magnetic orders. r²SCANh then relaxes it again on a coarser k-mesh, and its energy is corrected to the usual mesh by the change that r²SCAN shows between the two. That leaves an error of about 2 meV per atom in an insulator, and up to 20 in a metal. Where both functionals give a crystal no moments and a gap of over 0.15 eV, and r²SCAN shows that the coarser mesh displaces its structure, that is corrected in the same way."}, "values": {"volume_Å3_per_atom": 10.76, "density_g_per_cm3": 5.47, "formation_energy_eV_per_atom": -2.009, "band_gap_eV": 2.73, "least_direct_gap_eV": 3.37, "magnetic_order": "antiferromagnetic", "net_spin_moment_μB_per_formula_unit": 0.0, "largest_atomic_spin_moment_μB": 4.23}, "structure": {"cell": {"a": 4.415}, "sites": [["Mn", "4a", 0, 0, 0], ["O", "4b", 0.5, 0.5, 0.5]], "relaxed_in": "r²SCANh", "starting_structure": "a measured one from the Crystallography Open Database", "before_relaxation": {"space_group": "Fm-3m", "cell": {"a": 4.446}, "sites": [["Mn", "4a", 0, 0, 0], ["O", "4b", 0.5, 0.5, 0.5]]}}, "measured": ["Measured at an unlisted temperature: a = 4.446 Å (Zhang, Physics and Chemistry of Minerals, 1999; COD 9006658). The relaxed volume is 2.1% smaller."], "notes_on_the_results": {"notes": ["Relaxed MnO: space group Fm-3m, 2 atoms in the primitive cell, 10.76 Å³ per atom, 5.47 g/cm³", "Neighbours: Mn has 6 O at 2.21 Å [MnO₆ octahedron]. O has 6 Mn at 2.21 Å. The shortest Mn–Mn distance is 3.12 Å.", "Formation energy: −2.009 eV per atom, from antiferromagnetic δ-Mn (space group Im-3m, not its usual form) and O₂ molecules.", "Magnetism: antiferromagnetic, with no net moment. Spins are opposed in half of the Mn–Mn pairs at 3.12 Å and in all at 4.42 Å. The spins form alternating (111) layers, 2.5 Å apart. The pairs that O bridges at over 140° are Mn–O–Mn at 4.42 Å (180°), all opposed. The moments within atomic spheres, whose radii are about 0.4 of each atom's shortest bond and so grow with it, are Mn ±4.23 μB. r²SCAN searched the magnetic orders from six collinear starts, and its best with opposed spins was then relaxed in r²SCANh, as were parallel spins. In r²SCANh it lies 87 meV per Mn below them. In r²SCAN itself, the best order with opposed spins lies 116 meV per Mn below parallel spins.", "This order strains the crystal by up to 1.6%, which is averaged out in the structure above.", "r²SCAN had relaxed the crystal to 10.74 Å³ per atom.", "Band gap (r²SCANh): 2.73 eV, indirect. The least direct gap is 3.37 eV. That is in the zone of the magnetic cell, which is twice as large as the crystal's primitive cell and folds its bands. On this structure r²SCAN's gap is 1.70 eV, and its least direct gap is 2.33 eV."]}, "run_times": {"this_calculation": ["r²SCAN single point, 15 runs (spin-polarised): from 1 s (2 atoms, 7×7×7 k-mesh) to 14 s (4 atoms, 512 k-points, light settings) on 4 vCPUs (Intel Xeon), summing to 69 s.", "r²SCAN relaxation, 3 runs (spin-polarised): from 13 s (4 atoms, 196 k-points, 5 steps) to 44 s (2 atoms, 16×16×16 k-mesh, 4 steps) on 4 vCPUs (Intel Xeon), summing to 74 s.", "r²SCANh single point, 4 runs (spin-polarised): from 5 s to 21 s (both of those: 2 atoms, 6×6×6 k-mesh) on 16 vCPUs (Intel Xeon), summing to 55 s.", "PBEsol+U single point, 3 runs (spin-polarised): from 1 s (4 atoms, 64 k-points) to 1 s (2 atoms, 5×5×5 k-mesh) on 4 vCPUs (Intel Xeon), summing to 3 s.", "PBEsol+U search for the lowest filling of the orbitals (2 atoms, 5×5×5 k-mesh, spin-polarised, light settings): 1 s on 4 vCPUs (Intel Xeon).", "r²SCANh relaxation, 2 runs (spin-polarised, 4 steps): 12 s (2 atoms, 6×6×6 k-mesh) and 22 s (4 atoms, 108 k-points) on 16 vCPUs (Intel Xeon).", "r²SCAN single point with band energies, 2 runs (4 atoms, 864 k-points, spin-polarised): 4 s (bands at 18 k-points) and 5 s (bands at 150 k-points) on 4 vCPUs (Intel Xeon).", "r²SCANh single point with band energies (4 atoms, 196 k-points, bands at 4 k-points, spin-polarised): 2.7 min on 16 vCPUs (Intel Xeon).", "Together these used 77 vCPU-minutes."]}}